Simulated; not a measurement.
{"formula": "YGe2TaO8", "space_group": "I-4m2", "property": "relaxed structure and formation energy", "method": {"name": "r²SCAN", "program": "dft", "known_error": "On oxides and halides in our tests, it missed measured formation enthalpies by 0.07 eV per atom and volumes by 1% on average. Its competing phases and elements may have used any of our builds. Put on one zero, their energies agreed within 0.13 meV per atom in nine of ten, but about one magnetic run in fifty ended in another state."}, "notes": ["A learned potential took the relaxation's first steps, and DFT finished it. No distortion of lower symmetry was looked for, except any that an order of spins or orbitals brings, so the crystal may be unstable against one.", "The values with spin–orbit coupling rest on a further run, with no atom moved. All the others leave it out.", "The hull is built from a list of measured and predicted phases of these elements, in the same method. Most of those were relaxed by a learned potential and then loosely by DFT, which in a few left the potential's cell as it was.", "In our tests the cohesive energies of 22 transition metals missed by 0.4 eV per atom on average, and a compound carries its elements' errors in proportion.", "A label such as Ge1 counts that element's sites, in the structure's order.", "Our list of phases has no other structure of this formula, so none was compared.", "In a wide-gap oxide of Ti, V, Nb, Ta, Mo or W, the gap in r²SCAN is typically 0 to 15% below the measured edge of absorption, by our tests."], "values": {"formation_energy_eV_per_atom": -2.591, "energy_above_hull_meV_per_atom": 100, "cohesive_energy_eV_per_atom": 6.14, "band_gap_eV": 4.15, "gap_is_direct": false, "least_direct_gap_eV": 4.43, "density_g_per_cm3": 6.34, "volume_Å3_per_atom": 11.86, "magnetic_order": "none", "formation_energy_with_spin_orbit_eV_per_atom": -2.588, "band_gap_with_spin_orbit_eV": 4.13, "least_direct_gap_with_spin_orbit_eV": 4.34, "dimensions_of_bonding": 3, "is_polar": false, "nearest_neighbours_Å": {"Ge–O": 1.74, "Ta–O": 2.08, "Y–O": 2.21}, "neighbours": {"Y": "8 O (4 at 2.21 and 4 at 2.40 Å)", "Ge1": "4 O at 1.75 Å [GeO₄ tetrahedron, angles 101 to 114°]", "Ge2": "4 O at 1.74 Å [GeO₄, with angles of 86 and 122°]", "Ta": "8 O (4 at 2.08 and 4 at 2.18 Å) [distorted TaO₈ triangular dodecahedron]", "O1": "1 Ge at 1.75 Å, 1 Ta at 2.08 Å (Ge–O–Ta 152°) and 1 Y at 2.40 Å", "O2": "1 Ge at 1.74 Å, 1 Ta at 2.18 Å and 1 Y at 2.21 Å"}, "shortest_distances_of_other_pairs_Å": {"Y–Ge": 3.11, "Ge–Ta": 3.11, "Y–Ta": 3.72, "Ge–Ge": 3.72}, "lowest_mixture_of_other_formulas": [{"formula": "GeO2", "space_group": "P4_2/mnm", "share_of_atoms": 0.5, "formation_energy_eV_per_atom": -1.818, "structure_is_from": "the Materials Project"}, {"formula": "YTaO4", "space_group": "P2/c", "share_of_atoms": 0.5, "formation_energy_eV_per_atom": -3.563, "structure_is_from": "the Materials Project"}], "energy_above_that_mixture_meV_per_atom": 100}, "structure": {"cell": {"a": 6.77, "c": 6.211}, "sites": [["Y", "2a", 0, 0, 0], ["Ge", "2b", 0, 0, 0.5], ["Ge", "2c", 0, 0.5, 0.25], ["Ta", "2d", 0, 0.5, 0.75], ["O", "8i", 0.1994, 0, 0.3196], ["O", "8i", 0.3245, 0, 0.9551]], "relaxed_in": "r²SCAN", "before_relaxation": {"source": "a calculated one from the Alexandria database", "space_group": "I-4m2", "cell": {"a": 6.846, "c": 6.269}, "sites": [["Y", "2a", 0, 0, 0], ["Ge", "2b", 0, 0, 0.5], ["Ge", "2c", 0, 0.5, 0.25], ["Ta", "2d", 0, 0.5, 0.75], ["O", "8i", 0.1987, 0, 0.3179], ["O", "8i", 0.325, 0, 0.9563]]}}, "notes_on_the_results": {"notes": ["Through its 8 O, Y shares edges with 2 Ge and 4 Ta, and corners with 4 Ge. Through its 4 O, Ge1 shares edges with 2 Y, and corners with 4 Ta. Through its 4 O, Ge2 shares edges with 2 Ta, and corners with 4 Y. Through its 8 O, Ta shares edges with 4 Y and 2 Ge, and corners with 4 Ge.", "The formation energy is relative to hcp Y (ferromagnetic in r²SCAN, unlike the real metal; the moments lower that metal by about 40 meV per Y atom), diamond Ge, bcc Ta and O₂ molecules.", "No moments survive from a start with parallel spins.", "The band gap is indirect, from a point near k = (0, 0, 0.21) to the zone-boundary point k = (0.5, 0.5, 0). The least direct gap lies at a point near k = (0.28, 0, 0.03). Here k is in the reciprocal axes of the conventional cell."]}, "run_times": {"relaxation_and_ground_state": ["The learned potential PET-MAD, first guess at the structure, which DFT may not use (12 atoms): 15 s on 4 vCPUs (AMD EPYC).", "r²SCAN single point, 3 runs (12 atoms): from 7 s (45 k-points) to 11 s (256 k-points) on 4 vCPUs (AMD EPYC), summing to 28 s.", "r²SCAN relaxation (12 atoms, 4×4×4 k-mesh, 5 steps): 11 s on 4 vCPUs (AMD EPYC).", "r²SCAN single point with band energies, 2 runs (12 atoms, 4×4×4 k-mesh): 9 s (bands at 21 k-points) and 12 s (bands at 51 k-points) on 4 vCPUs (AMD EPYC).", "r²SCAN+SOC single point with band energies (12 atoms, 45 k-points, bands at 11 k-points): 16 s on 4 vCPUs (AMD EPYC).", "Together these used 6.1 vCPU-minutes."]}}